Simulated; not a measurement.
{"conductor": "Ta (bcc)", "boundary": "Σ3 (77-2)/(1 1 10)[1-10] asymmetric tilt boundary", "disorientation_deg": 60.0, "series": ["The resistance of grain boundaries in Ta (bcc): the misorientation of the (111) twin, on other planes through [1-10]", "The resistance of the Σ3 (77-2)/(1 1 10)[1-10] asymmetric tilt boundary in cubic conductors"], "method": "Landauer transmission at zero bias between two semi-infinite perfect crystals, from plane-wave PAW DFT in our DFT code, in r²SCAN, PBEsol, LAK (the meta-GGA of Lebeda, Aschebrock and Kümmel) and PBEsol+SOC (with spin–orbit coupling), all on one structure. The junction's potential comes from a slab of 151 atoms, with about 15 Å or more of each crystal, k-points that span 38 Å or more, a Gaussian smearing of 0.1 eV and no search for lower electronic states. Each crystal's potential comes from a bulk run of its own. The plane waves fade out smoothly around 330 eV in r²SCAN, 300 eV in PBEsol, 570 eV in LAK and 300 eV in PBEsol+SOC. The conductance per area, G, is averaged over the electrons' energies at 300 K, with the atoms at rest, and is summed over 190 inequivalent k-points in r²SCAN, which the program refined. With G₁ and G₂ the perfect crystals' ballistic conductances, the specific resistance is 1/G − (1/G₁ + 1/G₂)/2, a formula that takes the arriving electrons' directions to be randomised. 1 fΩ m² is 10⁻¹⁵ Ω m². In r²SCAN, PBEsol, LAK and PBEsol+SOC we left out the program's second self-consistent run, at 300 K and on refined k-points.", "structure_found_by": "The clean boundary is flat, ordered and at 0 K. 928 trials on interatomic potentials, ranked by the learned potential PET-MAD, proposed its forms. r²SCAN relaxed the best in a periodic bicrystal, whose boundaries are about 13 Å apart, and this is the lowest that ended soundly, or the simplest that ties with it. It was then set between two perfect crystals at r²SCAN's lattice, which were held at the offset of that bicrystal's grains, and r²SCAN relaxed the 19 Å between them again, in a slab with about 7 Å or more of each.", "tests": "On 15 ordered grain boundaries in 11 conductors, 25 Å of each crystal in the slab changed the resistance by at most 0.5%. Relaxing a region about 10 Å thicker around each of those boundaries changed its resistance by at most 2%. As a second code, SIESTA with TBtrans repeated 200 of our smaller ordered boundaries in PBEsol, on the same structures and by the same formula. Of those, 95 had a guest, and 183 were drawn at random. It gave no result on 2 more. Our DFT code's whole resistance differed from SIESTA's by a median 1.3%, and by at most 20%.", "lab_check": "This method missed its lab check. As a share of what measured polycrystals show for each boundary crossed, which is itself uncertain by up to twofold, the median resistance of clean coincidence boundaries was about 90% in Al, 20% in Cu and 20% in Ni. Against less certain measurements it was about 50% in Au and 80% in Mo. Aluminium's coherent twin resisted 9 times as much as in its one measurement, in each of two programs. Earlier studies by this method missed too, as real boundaries in bulk metals resisted more than the calculated ones.", "results": {"r²SCAN": {"specific_resistance_fOhm_m2": 0.601, "conductance_per_fOhm_m2": 0.8505, "perfect_crystal's_ballistic_conductance_per_fOhm_m2": {"lower grain": 1.71, "upper grain": 1.77}, "percent_of_channels_reflected": {"lower grain": 50.3, "upper grain": 51.9}, "percent_that_must_reflect_for_want_of_a_channel_at_the_same_wavevector_of_this_cell": {"lower grain": 15.0, "upper grain": 18.0}, "program's_estimate_of_the_k_sum's_error_in_the_conductance_percent": 0.6}, "PBEsol": {"specific_resistance_fOhm_m2": 0.58, "conductance_per_fOhm_m2": 0.8773, "perfect_crystal's_ballistic_conductance_per_fOhm_m2": {"lower grain": 1.76, "upper grain": 1.81}, "percent_of_channels_reflected": {"lower grain": 50.2, "upper grain": 51.6}, "percent_that_must_reflect_for_want_of_a_channel_at_the_same_wavevector_of_this_cell": {"lower grain": 15.0, "upper grain": 17.0}, "program's_estimate_of_the_k_sum's_error_in_the_conductance_percent": 0.6}, "LAK": {"specific_resistance_fOhm_m2": 0.64, "conductance_per_fOhm_m2": 0.8042, "perfect_crystal's_ballistic_conductance_per_fOhm_m2": {"lower grain": 1.63, "upper grain": 1.69}, "percent_of_channels_reflected": {"lower grain": 50.7, "upper grain": 52.3}, "percent_that_must_reflect_for_want_of_a_channel_at_the_same_wavevector_of_this_cell": {"lower grain": 16.0, "upper grain": 19.0}, "program's_estimate_of_the_k_sum's_error_in_the_conductance_percent": 0.6}, "PBEsol+SOC": {"specific_resistance_fOhm_m2": 0.589, "conductance_per_fOhm_m2": 0.8682, "perfect_crystal's_ballistic_conductance_per_fOhm_m2": {"lower grain": 1.75, "upper grain": 1.81}, "percent_of_channels_reflected": {"lower grain": 50.4, "upper grain": 51.9}, "percent_that_must_reflect_for_want_of_a_channel_at_the_same_wavevector_of_this_cell": {"lower grain": 15.0, "upper grain": 18.0}, "program's_estimate_of_the_k_sum's_error_in_the_conductance_percent": 0.8}}, "range_across_methods_as_percent_of_their_mean": 10.0, "resistivity_that_one_such_boundary_across_a_line_every_10_nm_would_add_uOhm_cm": {"r²SCAN": 6.01, "PBEsol": 5.8, "LAK": 6.4, "PBEsol+SOC": 5.89}, "copper_calculated_likewise": {"boundary": "Σ5 (210)[001] symmetric tilt boundary", "specific_resistance_fOhm_m2": {"r²SCAN": 0.142, "PBEsol": 0.14, "LAK": 0.146}, "this_boundary's_over_that": {"r²SCAN": 4.2, "PBEsol": 4.1, "LAK": 4.4}}, "the_boundary": {"about": "In r²SCAN, for the clean boundary in the periodic bicrystal. A bond joins atoms within 3.99 Å. An atom is disturbed if its neighbours lie, as a root mean square, over a tenth of the shortest bond from their places in either grain.", "lattice_constants_A": [3.305, 3.305, 3.305], "energy_J_m2": 1.065, "excess_volume_A3_per_A2": 0.12, "repeat's_area_A2": 55.2, "the_boundary's_plane_is": "no mirror or glide plane", "disturbed_atoms_per_nm2": 21.8, "net_bonds_missing_per_nm2": 0.0, "shortest_distances_A": {"bicrystal": {"Ta–Ta": 2.54}, "bulk": {"Ta–Ta": 2.86}}}, "its_electrons": {"method": "r²SCAN", "percent_reflected_at_0.15_eV_below_the_Fermi_level_at_it_and_0.15_eV_above": [52, 51, 51], "least_and_most_Bader_charge_e": {"between_the_crystals": {"Ta": [-0.35, 0.2]}, "in_the_lower_crystal": {"Ta": -0.01}}}, "structure": {"repeat_in_the_plane_A": [[4.6737, 0.0, 0.0], [0.0, 11.8006, 0.0]], "lower_crystal": {"fills_the_heights_below_A": 4.01, "vectors_A": [[-4.6737, 0.0, 0.0], [0.0, -11.8006, 0.0], [2.3369, 1.6197, 0.3272]], "atoms_A": [["Ta", 3.505, 10.991, 6.792]]}, "atoms_between_A": [["Ta", 3.505, 9.827, 4.178], ["Ta", 1.168, 11.448, 4.502], ["Ta", 3.505, 1.267, 4.819], ["Ta", 1.168, 2.886, 5.171], ["Ta", 3.505, 4.515, 5.494], ["Ta", 1.168, 6.131, 5.803], ["Ta", 3.505, 7.745, 6.151], ["Ta", 1.168, 9.376, 6.473], ["Ta", 3.505, 10.997, 6.787], ["Ta", 1.168, 0.792, 7.145], ["Ta", 3.505, 2.41, 7.444], ["Ta", 1.168, 4.043, 7.778], ["Ta", 3.505, 5.649, 8.101], ["Ta", 1.168, 7.285, 8.41], ["Ta", 3.505, 8.931, 8.763], ["Ta", 1.168, 10.515, 9.091], ["Ta", 3.505, 0.343, 9.432], ["Ta", 1.168, 1.977, 9.752], ["Ta", 3.505, 3.521, 10.033], ["Ta", 1.168, 5.189, 10.401], ["Ta", 3.505, 6.892, 10.654], ["Ta", 1.168, 8.372, 11.021], ["Ta", 3.505, 10.03, 11.418], ["Ta", 1.168, -0.015, 11.622], ["Ta", 3.505, 1.43, 12.182], ["Ta", 3.505, 4.959, 12.39], ["Ta", 1.168, 3.133, 12.413], ["Ta", 1.168, 9.878, 13.35], ["Ta", 3.505, 7.987, 13.397], ["Ta", 1.168, 5.998, 13.524], ["Ta", 3.505, 3.29, 14.301], ["Ta", 1.168, 1.098, 14.366], ["Ta", 3.505, 10.721, 14.624], ["Ta", 1.168, 8.204, 15.269], ["Ta", 3.505, 6.004, 15.392], ["Ta", 1.168, 3.711, 15.727], ["Ta", 3.505, 1.324, 16.092], ["Ta", 1.168, 10.866, 16.344], ["Ta", 3.505, 8.563, 16.743], ["Ta", 1.168, 6.198, 17.075], ["Ta", 3.505, 3.912, 17.356], ["Ta", 1.168, 1.591, 17.682], ["Ta", 3.505, 11.088, 18.02], ["Ta", 1.168, 8.779, 18.366], ["Ta", 3.505, 6.456, 18.691], ["Ta", 1.168, 4.123, 19.01], ["Ta", 3.505, 1.823, 19.349], ["Ta", 1.168, 11.335, 19.653], ["Ta", 3.505, 8.999, 20.001], ["Ta", 1.168, 6.684, 20.333], ["Ta", 3.505, 4.38, 20.644], ["Ta", 1.168, 2.053, 20.998], ["Ta", 3.505, 11.554, 21.31], ["Ta", 1.168, 9.24, 21.624], ["Ta", 3.505, 6.916, 21.967], ["Ta", 1.168, 4.603, 22.292], ["Ta", 3.505, 2.294, 22.616], ["Ta", 1.168, 11.78, 22.957], ["Ta", 3.505, 9.462, 23.267]], "upper_crystal": {"fills_the_heights_above_A": 23.435, "vectors_A": [[4.6737, 0.0, 0.0], [0.0, 11.8006, 0.0], [-2.3369, -2.3138, 0.3272]], "atoms_A": [["Ta", 5.842, 6.69, 20.326]]}}, "run_times": ["r²SCAN relaxation between two leads, in our DFT code (101 atoms): 25 s on one H100.", "r²SCAN transmission in our DFT code (151 atoms): 187 s on one H100.", "PBEsol transmission in our DFT code (151 atoms): 112 s on one H100.", "LAK transmission in our DFT code (151 atoms): 137 s on one H100.", "PBEsol+SOC transmission in our DFT code (151 atoms): 1,023 s on one H100."]}